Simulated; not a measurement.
{"material": "Pd5ZnSe", "space_group": "P4/mmm (123)", "method": "Plane-wave PAW DFT in our DFT code, on a perfect, fully ordered crystal, which may really be disordered, or stable only at another pressure or temperature. The main method, r²SCAN, relaxed it at 0 K within its space group, and searched its primitive cell for a lower electronic or magnetic state. Its Fermi surface is in r²SCAN, PBEsol, LAK (the meta-GGA of Lebeda, Aschebrock and Kümmel), HSE06 and r²SCAN with spin–orbit coupling, all from that structure and any moments, with no further search. Spin–orbit coupling is left out unless it's named. The interpolated bands were cut into sheets at a row of energies, for a thermal mean at 295 K, and Chambers's formula was summed over the electrons' semiclassical orbits on them, without magnetic breakdown. Except in any section on phonons, the scattering isn't calculated. Every state is assumed to have either the same mean free path λ or the same relaxation time, whose size then cancels from the weak-field Hall coefficient. In r²SCAN and PBEsol the sheets are the program's coarser ones, since the run with the usual ones failed. The Hall tensors for assumed scattering in r²SCAN and PBEsol, at 295 K, and any bands' parts of them, come instead from further runs, in which our own code summed the weak-field limit of Chambers's formula over the sheets' triangles, with no orbits. Those sheets were cut at the usual accuracy.", "definitions": "The Hall tensor R is that of E = (R B) × J, and is negative for electrons. Its mean is a third of its trace. The Hall density is 1/|eR|, from that mean, and counts the carriers only for a single round pocket. ρλ is the resistivity times an equal path, and its mean is that of the mean conductivity. The Hall mobility is the size of the mean R over the mean resistivity, so in an anisotropic metal it mixes directions. It's left out where the anisotropy is extreme, or puts it above the mobility for every choice of axes. The ballistic conductance is per area of the named plane. x lies along a, y in the plane of a and b, and z at right angles to both.", "tests": "Our tests, as shares of a Hall tensor's largest component (or of 0.5e-10 m³/C, if that is more), for assumed scattering: in the main method, finer meshes and sheets moved about 4,000 metals' tensors at 0 K by a median 0.3%, about one in 100 by over 10%, and the worst by 56%. Our own sum over the triangles stands in for the orbits where the usual sheets failed, where ρλ differs over tenfold between directions, or where the tensors at 0 and 295 K lie very far apart. In PBEsol, VASP with BoltzTraP2 repeated 131 cells of up to 8 atoms within a median 2.5% for equal paths and 5% for equal times, though a tenth were over about 20% off, and the worst 73%. The finer settings moved the mean transverse magnetoresistance at 100 T nm by a median 0.3% of itself and up to 20%, where it's over 0.001%. HSE06's k-mesh is twice as coarse as the others', and neither it nor the phonons' meshes were tested.", "lab_check": "Our Hall coefficients missed their lab check, which was fixed beforehand for equal paths. In 15 nonmagnetic compounds at room temperature, two of them silicides and none an aluminide, the main method's differed from the measured ones by a median 59%, with one sign wrong, and 5 of 14 elements' signs were wrong too. For equal times the compounds' differed by 57%, with no sign wrong. With the phonons' own scattering they differed by 39%, with no sign wrong, in the 14 that gave a value. Most of the measurements are of films or were read off figures, and three doubtful ones were left out. Other studies of three of our worst misses, which we looked for only afterwards, differ from those used by up to tenfold and lie nearer to ours, so these figures may overstate our errors up to twofold.", "series": ["Crystals in P4/mmm with 1+4 Pd, 1 Se and 1 X in the primitive cell: Hall coefficients"], "doubts": ["Some of these results are doubtful; see the notes after them."], "with_the_phonons'_scattering": "Its phonons weren't calculated, so its stability is unchecked too.", "Hall_coefficient_at_295_K_for_assumed_scattering_1e-10_m3_C": {"r²SCAN": {"equal_mean_free_paths": {"field along a": 6.47, "field along c": -1.91, "mean": 3.68}, "equal_relaxation_times": {"field along a": 4.7, "field along c": 2.83, "mean": 4.08}}, "PBEsol": {"equal_mean_free_paths": {"field along a": 4.53, "field along c": 1.25, "mean": 3.44}, "equal_relaxation_times": {"field along a": 3.7, "field along c": 4.42, "mean": 3.94}}, "LAK": {"equal_mean_free_paths": {"field along a": 7.81, "field along c": -0.853, "mean": 4.92}, "equal_relaxation_times": {"field along a": 5.26, "field along c": 5.8, "mean": 5.44}}, "HSE06": {"equal_mean_free_paths": {"field along a": 9.79, "field along c": -1.47, "mean": 6.04}, "equal_relaxation_times": {"field along a": 7.07, "field along c": 3.31, "mean": 5.82}}, "r²SCAN with spin–orbit coupling": {"equal_mean_free_paths": {"field along a": 6.33, "field along c": -2.8, "mean": 3.28}, "equal_relaxation_times": {"field along a": 4.96, "field along c": 1.99, "mean": 3.97}}}, "its_mean_for_equal_paths": {"sign": "All 5 methods with a value have it positive, though they share that assumption.", "range_across_methods_1e-10_m3_C": 2.76, "as_percent_of_their_mean_size": 65.0}, "from_that_mean": {"r²SCAN": {"sign": "as of holes", "Hall_density_1e22_per_cm3": 1.7, "Hall_density_per_atom": 0.266, "Hall_mobility_for_each_nm_of_path_cm2_V_s": 1.27}, "PBEsol": {"sign": "as of holes", "Hall_density_1e22_per_cm3": 1.82, "Hall_density_per_atom": 0.284, "Hall_mobility_for_each_nm_of_path_cm2_V_s": 1.09}, "LAK": {"sign": "as of holes", "Hall_density_1e22_per_cm3": 1.27, "Hall_density_per_atom": 0.198, "Hall_mobility_for_each_nm_of_path_cm2_V_s": 1.96}, "HSE06": {"sign": "as of holes", "Hall_density_1e22_per_cm3": 1.03, "Hall_density_per_atom": 0.162, "Hall_mobility_for_each_nm_of_path_cm2_V_s": 1.94}, "r²SCAN with spin–orbit coupling": {"sign": "as of holes", "Hall_density_1e22_per_cm3": 1.9, "Hall_density_per_atom": 0.297, "Hall_mobility_for_each_nm_of_path_cm2_V_s": 1.12}}, "by_band_in_r²SCAN_for_equal_paths": {"about": "The bands near the Fermi level, upwards in energy, but for those with next to no part. Two that a screw axis sticks together on a face of the zone count as one.", "bands": [{"percent_of_the_conductivity": 0.9, "part_of_the_mean_Hall_coefficient_1e-10_m3_C": 0.892}, {"percent_of_the_conductivity": 64.7, "part_of_the_mean_Hall_coefficient_1e-10_m3_C": 8.72}, {"percent_of_the_conductivity": 34.4, "part_of_the_mean_Hall_coefficient_1e-10_m3_C": -5.94}]}, "magnetoresistance": {"about": "The rise of the resistivity in a field, in % and to no finer than 0.001, for equal paths. It depends only on the field times the path. A mean is over fields and currents along x, y and z. These values have no lab check.", "transverse_mean": {"r²SCAN": {"100 T nm": 2.1, "1000 T nm": 56.0}, "PBEsol": {"100 T nm": 1.8, "1000 T nm": 56.0}, "LAK": {"100 T nm": 2.5, "1000 T nm": 55.0}, "HSE06": {"100 T nm": 2.3, "1000 T nm": 59.0}, "r²SCAN with spin–orbit coupling": {"100 T nm": 1.9, "1000 T nm": 56.0}}, "longitudinal_mean": {"r²SCAN": {"100 T nm": 0.84, "1000 T nm": 16.0}, "PBEsol": {"100 T nm": 0.72, "1000 T nm": 14.0}, "LAK": {"100 T nm": 0.81, "1000 T nm": 17.0}, "HSE06": {"100 T nm": 0.86, "1000 T nm": 15.0}, "r²SCAN with spin–orbit coupling": {"100 T nm": 0.69, "1000 T nm": 16.0}}, "in_r²SCAN_at_100_T_nm": {"field along x": {"current along x": 1.1, "current along y": 2.8, "current along z": 1.9}, "field along y": {"current along x": 2.8, "current along y": 1.1, "current along z": 1.9}, "field along z": {"current along x": 1.5, "current along y": 1.5, "current along z": 0.41}}}, "Fermi_surface": {"r²SCAN": {"rho_lambda_1e-16_ohm_m2": {"along a": 34.5, "along c": 21.8, "mean": 28.9}, "mean_speed_1e5_m_s": 5.15, "ballistic_conductance_1e15_S_m2": {"(001)": 0.306, "(100)": 0.23, "(110)": 0.231, "(101)": 0.254, "(111)": 0.243}}, "PBEsol": {"rho_lambda_1e-16_ohm_m2": {"along a": 38.7, "along c": 22.8, "mean": 31.4}, "mean_speed_1e5_m_s": 5.11, "ballistic_conductance_1e15_S_m2": {"(001)": 0.292, "(100)": 0.209, "(110)": 0.209, "(101)": 0.233, "(111)": 0.22}}, "LAK": {"rho_lambda_1e-16_ohm_m2": {"along a": 28.2, "along c": 20.5, "mean": 25.0}, "mean_speed_1e5_m_s": 5.14, "ballistic_conductance_1e15_S_m2": {"(001)": 0.329, "(100)": 0.271, "(110)": 0.276, "(101)": 0.297, "(111)": 0.286}}, "HSE06": {"rho_lambda_1e-16_ohm_m2": {"along a": 37.2, "along c": 23.5, "mean": 31.2}, "mean_speed_1e5_m_s": 6.43, "ballistic_conductance_1e15_S_m2": {"(001)": 0.285, "(100)": 0.212, "(110)": 0.213, "(101)": 0.237, "(111)": 0.225}}, "r²SCAN with spin–orbit coupling": {"rho_lambda_1e-16_ohm_m2": {"along a": 35.5, "along c": 21.5, "mean": 29.2}, "mean_speed_1e5_m_s": 4.98, "ballistic_conductance_1e15_S_m2": {"(001)": 0.307, "(100)": 0.224, "(110)": 0.226, "(101)": 0.252, "(111)": 0.238}}}, "at_0_K": {"Hall_coefficient_1e-10_m3_C": {"r²SCAN": {"equal_mean_free_paths": {"field along a": 5.25, "field along c": -0.212, "mean": 3.43}, "equal_relaxation_times": {"field along a": 4.56, "field along c": 3.11, "mean": 4.08}}}, "largest_change_of_a_component_with_finer_meshes_and_sheets_in_r²SCAN": {"equal_mean_free_paths": {"1e-10_m3_C": 0.014, "percent_of_the_largest_component": 0.3}, "equal_relaxation_times": {"1e-10_m3_C": 0.018, "percent_of_the_largest_component": 0.4}}}, "copper_calculated_likewise": {"Hall_coefficient_at_295_K_1e-10_m3_C": {"with_the_phonons'_scattering": {"r²SCAN": -0.399, "PBEsol": -0.389, "RPBE": -0.477}, "equal_mean_free_paths": {"r²SCAN": -0.357, "PBEsol": -0.358, "LAK": -0.35, "HSE06": -0.375}, "equal_relaxation_times": {"r²SCAN": -0.452, "PBEsol": -0.453, "LAK": -0.444, "HSE06": -0.472}}, "transverse_magnetoresistance_at_100_T_nm_percent": {"r²SCAN": 0.027, "PBEsol": 0.027, "LAK": 0.027, "HSE06": 0.028}}, "structure_in_r²SCAN": {"conventional_cell": {"lengths_A": [3.9556, 3.9556, 6.9992], "angles_deg": [90.0, 90.0, 90.0]}, "primitive_vectors_A": [[3.9556, 0.0, 0.0], [0.0, 3.9556, 0.0], [0.0, 0.0, 6.9992]], "fractional_sites": [["Pd", 0.0, 0.0, 0.0], ["Pd", 0.0, 0.5, 0.2709], ["Pd", 0.5, 0.0, 0.2709], ["Pd", 0.0, 0.5, 0.7291], ["Pd", 0.5, 0.0, 0.7291], ["Zn", 0.5, 0.5, 0.0], ["Se", 0.0, 0.0, 0.5]]}, "notes_on_the_results": {"doubts": ["For a field along at least one axis, the Hall coefficient's sign depends on the scattering.", "In r²SCAN its bands' parts of the mean Hall coefficient for equal paths nearly cancel, so unequal scattering could change even its sign."]}, "run_times": ["r²SCAN relaxation of the crystal, with a search for lower electronic states, in our DFT code (7 atoms): 54 s on 32 vCPUs (AMD EPYC).", "r²SCAN Fermi sheets at 295 K, with their orbits in a magnetic field, in our DFT code, in which at least one calculation stopped for want of memory: 46 s on 16 vCPUs (Intel Xeon).", "r²SCAN Fermi sheets at 295 K, with their orbits in a magnetic field, in our DFT code (7 atoms): 33 s on 16 vCPUs (AMD EPYC).", "r²SCAN Fermi sheets at 0 K, with their orbits in a magnetic field, in our DFT code, 2 runs (7 atoms): 9 to 27 s each on 16 vCPUs (AMD EPYC).", "PBEsol Fermi sheets at 295 K, with their orbits in a magnetic field, in our DFT code, in which at least one calculation stopped for want of memory: 42 s on 16 vCPUs (Intel Xeon).", "PBEsol Fermi sheets at 295 K, with their orbits in a magnetic field, in our DFT code (7 atoms): 22 s on 16 vCPUs (AMD EPYC).", "LAK Fermi sheets at 295 K, with their orbits in a magnetic field, in our DFT code (7 atoms): 400 s on 16 vCPUs (AMD EPYC 9755).", "HSE06 Fermi sheets at 295 K, with their orbits in a magnetic field, in our DFT code (7 atoms): 283 s on 16 vCPUs (Intel Xeon).", "r²SCAN with spin–orbit coupling Fermi sheets at 295 K, with their orbits in a magnetic field, in our DFT code (7 atoms): 102 s on 16 vCPUs (AMD EPYC).", "r²SCAN Fermi sheets at 295 K, for the sum over their triangles, in our DFT code (7 atoms): 89 s on 16 vCPUs (Intel Xeon).", "PBEsol Fermi sheets at 295 K, for the sum over their triangles, in our DFT code, 2 runs (7 atoms): 18 to 344 s each on 16 vCPUs (AMD EPYC, Intel Xeon)."]}